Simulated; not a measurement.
{"formula": "Na2AgCeBr6", "space_group": "C2", "property": "magnetic ground state among collinear orders", "method": {"name": "r²SCAN+U (U = 1 eV on Ce)", "program": "dft", "known_error": "On oxides and halides of Ce and uranium we have tested it on only two measured magnets, which are too few to give its error."}, "notes": ["The moments are spins alone, and a site's is that within a sphere whose radius is about 0.4 of its atom's shortest bond.", "The electrons with a U may settle in several states, and this is the lowest that a search found in this cell. The moment on Ce is the spin alone, without the orbital moment, which opposes the spin and is usually larger.", "In our tests on UO₂, CeO₂ and CeF₃, the gap in r²SCAN+U was about 1 to 3 eV too narrow (against the measured gaps in Chen and Kaltsoyannis, J. Phys. Chem. C 126, 11426, 2022; Lukens et al., Chemical Science, 2023; and Itoh et al., Journal of Luminescence, 2009)."], "caution": "Some of these results are doubtful; see the notes after them.", "structure": {"cell": {"a": 7.485, "b": 12.823, "c": 6.969, "beta": 110.56}, "sites": [["Na", "2a", 0, 0, 0], ["Na", "2a", 0, 0.3332, 0], ["Ag", "2b", 0, 0.8311, 0.5], ["Ce", "2a", 0, 0.662, 0], ["Br", "4c", 0.2332, 0.8294, 0.2542], ["Br", "4c", 0.25, 0.4974, 0.2442], ["Br", "4c", 0.2531, 0.1704, 0.2447]], "relaxed_in": "r²SCAN+U (U = 1 eV on Ce)", "starting_structure": "a calculated one, made by putting other elements into a structure from the Materials Project or the Crystallography Open Database and relaxing it with the learned potential PET-OMat"}, "values": {"magnetic_order": "ferromagnetic", "kind_of_order_is_decided_in_this_method": false, "net_moment_μB_per_formula_unit": 1.0, "magnetisation_T": 0.037, "site_moments_μB": {"Ce": 1.01}}, "ground_state": {"method": "r²SCAN+U", "program": "dft", "energy_above_hull_meV_per_atom": 25}, "notes_on_the_results": {"notes": ["The lowest orders that were compared lie within 1 meV per magnetic atom of each other, so in this method the crystal would order only below about 10 K, if at all, unless other pairs of spins couple more strongly.", "The magnetic order is undecided, since the lowest states are too close to rank with confidence. One of them has opposed spins and no net moment, and the values are for another.", "This is the lowest state found from seven collinear starts. With the full k-points, and relaxed only where that promised a gain, the best other state, in which the share of Ce–Ce pairs that are opposed is none at 6.97 Å and all at 7.42 Å, lies within 0.1 meV per Ce of it."]}}